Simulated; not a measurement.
{"formula": "K3Na(SeO4)2", "space_group": "C2/c", "property": "relaxed structure and formation energy", "method": {"name": "r²SCAN", "program": "dft", "known_error": "On oxides and halides in our tests, it missed measured formation enthalpies by 0.07 eV per atom and volumes by 1% on average. Its competing phases and elements may have used any of our builds. Put on one zero, their energies agreed within 0.13 meV per atom in nine of ten, but about one magnetic run in fifty ended in another state."}, "notes": ["The hull is built from a list of measured and predicted phases of these elements, in the same method. Most of those were relaxed by a learned potential and then loosely by DFT, which in a few left the potential's cell as it was.", "A label such as K1 counts that element's sites, in the structure's order.", "The formation energy is relative to bcc K, bcc Na, trigonal Se and O₂ molecules.", "The gap in r²SCAN is typically 20 to 30% too narrow, by our tests."], "caution": "Some of these results are doubtful; see the notes after them.", "structure": {"cell": {"a": 10.098, "b": 5.859, "c": 15.001, "beta": 89.83}, "sites": [["K", "4e", 0, 0.0499, 0.25], ["K", "8f", 0.1714, 0.4793, 0.587], ["Na", "4a", 0, 0, 0], ["Se", "8f", 0.1633, 0.4853, 0.8636], ["O", "8f", 0.0837, 0.2452, 0.8845], ["O", "8f", 0.0853, 0.3046, 0.4158], ["O", "8f", 0.1708, 0.4567, 0.2574], ["O", "8f", 0.1865, 0.0327, 0.0933]], "relaxed_in": "r²SCAN", "before_relaxation": {"source": "a measured one from the Crystallography Open Database", "space_group": "C2/c", "cell": {"a": 10.162, "b": 5.867, "c": 15.021, "beta": 90}, "sites": [["K", "4e", 0, 0.0267, 0.25], ["K", "8f", 0.1681, 0.4889, 0.5871], ["Na", "4a", 0, 0, 0], ["Se", "8f", 0.1657, 0.4924, 0.8633], ["O", "8f", 0.0896, 0.258, 0.8914], ["O", "8f", 0.0903, 0.2926, 0.4106], ["O", "8f", 0.1709, 0.4725, 0.2566], ["O", "8f", 0.1849, 0.0181, 0.0966]]}}, "values": {"formation_energy_eV_per_atom": -1.542, "energy_above_hull_meV_per_atom": 0, "cohesive_energy_eV_per_atom": 3.78, "band_gap_eV": 4.7, "gap_is_direct": true, "least_direct_gap_eV": 4.7, "density_g_per_cm3": 3.19, "volume_Å3_per_atom": 15.85, "magnetic_order": "none", "dimensions_of_bonding": 3, "is_polar": false, "nearest_neighbours_Å": {"Se–O": 1.63, "Na–O": 2.35, "K–O": 2.58}, "neighbours": {"K1": "10 O at 2.79 to 3.37 Å [2 more O at 3.88 Å]", "K2": "9 O at 2.58 to 3.07 Å [1 more O at 3.55 Å]", "Na": "6 O (2 at 2.35, 2 at 2.36 and 2 at 2.40 Å) [NaO₆ octahedron, angles 84 to 96°]", "Se": "4 O (1 at 1.63, 2 at 1.65 and 1 at 1.66 Å) [SeO₄ tetrahedron]", "O1": "1 Se at 1.65 Å, 1 Na at 2.40 Å and 3 K (1 at 2.79, 1 at 2.95 and 1 at 2.96 Å)", "O2 and O4": "1 Se at 1.65 to 1.66 Å, 1 Na at 2.35 to 2.36 Å and 4 K at 2.86 to 3.07 Å", "O3": "1 Se at 1.63 Å and 3 K (1 at 2.58, 1 at 2.94 and 1 at 3.37 Å)"}, "shortest_distances_of_other_pairs_Å": {"K–Se": 3.36, "K–Na": 3.55}, "lowest_mixture_of_other_formulas": [{"formula": "K2SeO4", "space_group": "Pnma", "share_of_atoms": 0.75, "formation_energy_eV_per_atom": -1.55, "structure_is_from": "the Materials Project"}, {"formula": "Na2SeO4", "space_group": "Fddd", "share_of_atoms": 0.25, "formation_energy_eV_per_atom": -1.49, "structure_is_from": "the Materials Project"}], "energy_above_that_mixture_meV_per_atom": -7}, "measured": ["Measured at 291 K: a = 10.162 Å, b = 5.867 Å, c = 15.021 Å and β = 90.00° (Fábry et al., Acta Crystallographica B, 1993; COD 2101022). The relaxed volume is 0.9% smaller. In the measured cell, the relaxed fractional coordinates put every atom within 0.15 Å of its measured place.", "Measured: volume 15.99 Å³/atom (diffraction)."], "notes_on_the_results": {"notes": ["DFT reaches this structure both by itself and after a learned potential has taken the relaxation's first steps. No distortion of lower symmetry was looked for, except any that an order of spins or orbitals brings, so the crystal may be unstable against one.", "Through its 6 O, Na shares corners with 6 Se. Through its 4 O, Se shares corners with 3 Na. That count leaves out K.", "Another structure of this formula, one from the Materials Project in space group P-3m1, lies 1 meV per atom above the crystal, which counts as a tie, and has nearly the same volume.", "The relaxed crystal is itself among the listed phases, one from the Materials Project, and the Materials Project or the COD lists a sample in its space group.", "No moments survive from a start with parallel spins.", "The band gap is direct, at Γ."]}, "run_times": {"relaxation_and_ground_state": ["The learned potential PET-MAD, first guess at the structure, which DFT may not use (28 atoms): 12 s on 4 vCPUs (Intel Xeon).", "r²SCAN single point, 3 runs (28 atoms): from 10 s (24 k-points, spin-polarised) to 13 s (98 k-points) on 16 vCPUs (AMD EPYC), summing to 34 s.", "r²SCAN relaxation, 2 runs (28 atoms): 12 s (16 k-points, 5 steps) and 15 s (24 k-points, 6 steps) on 16 vCPUs (AMD EPYC).", "r²SCAN single point with band energies, 2 runs (28 atoms, 24 k-points): 11 s (bands at 28 k-points) and 16 s (bands at 49 k-points) on 16 vCPUs (AMD EPYC).", "Together these used 24 vCPU-minutes."]}}